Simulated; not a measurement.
{"formula": "La2MgIr5B2", "space_group": "P4/mbm", "property": "relaxed structure and formation energy", "method": {"name": "r²SCAN", "program": "our DFT code", "known_error": "On alloys and other crystals with few anions or none in our tests, it missed measured formation enthalpies by 0.05 eV per atom and volumes by 1.5% on average. Its competing phases and elements may have used any of our builds. Put on one zero, their energies agreed within 0.13 meV per atom in nine of ten, but about one magnetic run in fifty ended in another state."}, "notes": ["A learned potential took the relaxation's first steps, and DFT finished it. No distortion of lower symmetry was looked for, except any that an order of spins or orbitals brings, so the crystal may be unstable against one.", "The values with spin–orbit coupling rest on a further run, with no atom moved. All the others leave it out. In our tests on six compounds, our DFT code and VASP differed by 0.01 eV per atom on average in the coupling's effect on the formation energy.", "The hull is built from a list of measured and predicted phases of these elements, in the same method. Most of those were relaxed by a learned potential and then loosely by DFT, which in a few left the potential's cell as it was.", "In our tests the cohesive energies of 22 transition metals missed by 0.4 eV per atom on average, and a compound carries its elements' errors in proportion.", "The states at the Fermi level are averaged over about 0.1 eV.", "A label such as Ir1 counts that element's sites, in the structure's order.", "Our list of phases has no other structure of this formula, so none was compared."], "structure": {"cell": {"a": 10.046, "c": 3.137}, "sites": [["La", "4g", 0.18, 0.68, 0], ["Mg", "2a", 0, 0, 0], ["Ir", "2c", 0, 0.5, 0.5], ["Ir", "8j", 0.0675, 0.2315, 0.5], ["B", "4g", 0.3808, 0.8808, 0]], "relaxed_in": "r²SCAN", "before_relaxation": {"source": "a guess, made by putting other elements into a known structure and scaling its cell", "space_group": "P4/mbm", "cell": {"a": 10.069, "c": 3.183}, "sites": [["La", "4g", 0.1777, 0.6777, 0], ["Mg", "2a", 0, 0, 0], ["Ir", "2c", 0, 0.5, 0.5], ["Ir", "8j", 0.0693, 0.2198, 0.5], ["B", "4g", 0.3751, 0.8751, 0]]}}, "values": {"formation_energy_eV_per_atom": -0.563, "energy_above_hull_meV_per_atom": 190, "cohesive_energy_eV_per_atom": 6.32, "band_gap_eV": 0.0, "states_at_fermi_level_per_eV_per_atom": 0.31, "unenhanced_sommerfeld_coefficient_mJ_per_K2_per_mol_of_atoms": 0.73, "density_g_per_cm3": 13.48, "volume_Å3_per_atom": 15.83, "magnetic_order": "none", "formation_energy_with_spin_orbit_eV_per_atom": -0.539, "band_gap_with_spin_orbit_eV": 0.0, "states_at_fermi_level_with_spin_orbit_per_eV_per_atom": 0.28, "dimensions_of_bonding": 3, "is_polar": false, "nearest_neighbours_Å": {"Ir–B": 2.23, "La–B": 2.85, "Mg–Ir": 2.89}, "neighbours": {"La": "3 B (1 at 2.85 and 2 at 3.07 Å), 10 Ir (2 at 3.00, 4 at 3.03 and 4 at 3.07 Å) and 2 La at 3.14 Å", "Mg": "8 Ir at 2.89 Å and 2 Mg at 3.14 Å", "Ir1": "4 B at 2.31 Å, 4 Ir at 2.78 Å and 4 La at 3.00 Å", "Ir2": "2 B at 2.23 Å (89° apart), 2 Ir at 2.78 and 2.86 Å, 2 Mg at 2.89 Å and 4 La (2 at 3.03 and 2 at 3.07 Å)", "B": "6 Ir (4 at 2.23 and 2 at 2.31 Å) and 3 La (1 at 2.85 and 2 at 3.07 Å) [BIr₆La₃ tricapped trigonal prism]"}, "shortest_distances_of_other_pairs_Å": {"La–Mg": 3.69}, "lowest_mixture_of_other_formulas": [{"formula": "LaIr2", "space_group": "Fd-3m", "share_of_atoms": 0.375, "formation_energy_eV_per_atom": -0.781, "structure_is_from": "the Materials Project"}, {"formula": "LaIr2B2", "space_group": "Fddd", "share_of_atoms": 0.375, "formation_energy_eV_per_atom": -0.848, "structure_is_by_analogy": true}, {"formula": "Mg2Ir2B", "space_group": "Immm", "share_of_atoms": 0.25, "formation_energy_eV_per_atom": -0.568, "structure_is_by_analogy": true}], "energy_above_that_mixture_meV_per_atom": 190}, "notes_on_the_results": {"notes": ["The formation energy is relative to double hcp La, hcp Mg, fcc Ir and α-rhombohedral B.", "No lower state came from starting with parallel or opposed spins."]}, "run_times": {"relaxation_and_ground_state": ["The learned potential PET-MAD, first guess at the structure, which DFT may not use (20 atoms): 18 s on 4 vCPUs (AMD EPYC).", "Our DFT code, r²SCAN single point, 6 runs (20 atoms): from 10 s (108 k-points, light settings) to 27 s (108 k-points, spin-polarised, light settings) on 4 vCPUs (AMD EPYC), summing to 1.7 min.", "Our DFT code, r²SCAN single point, 5 runs: from 17 s (20 atoms, 288 k-points) to 47 s (40 atoms, 48 k-points, spin-polarised, light settings) on 16 vCPUs, summing to 2.1 min.", "Our DFT code, r²SCAN relaxation, 2 runs (20 atoms): 21 s (288 k-points, 5 steps) and 26 s (126 k-points, 6 steps) on 16 vCPUs.", "Our DFT code, r²SCAN single point with band energies (20 atoms, 144 k-points, bands at 102 k-points): 31 s on 16 vCPUs (Intel Xeon).", "Our DFT code, r²SCAN single point with density of states (20 atoms, 81 k-points, 648-point k-mesh for the density of states): 32 s on 16 vCPUs (Intel Xeon).", "Our DFT code, r²SCAN+SOC single point with density of states (20 atoms, 81 k-points, 648-point k-mesh for the density of states): 76 s on 16 vCPUs (Intel Xeon).", "Together these used 92 vCPU-minutes."]}}